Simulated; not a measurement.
{"formula": "La3CdAlS7", "space_group": "P6_3", "property": "electric field gradients and quadrupole couplings", "method": {"name": "r²SCAN", "program": "dft", "known_error": "In our tests on 74 crystals, 83 quadrupole couplings of various elements lay typically 10% from the measured ones, and within 25% four times in five, though small ones can be far off."}, "notes": ["The gradients are for atoms at rest. Vzz is the tensor's principal value of largest size. A coupling is the size of eQVzz/h, for the isotope's tabulated quadrupole moment Q (Stone, IAEA, INDC(NDS)-0833, 2021). A site's number counts its element's sites in the structure's order.", "The remaining notes are on the crystal's structure and ground state.", "The gap in r²SCAN is typically 20 to 30% too narrow, by our tests."], "caution": "Some of these results are doubtful; see the notes after them.", "values": {"sites": {"La": {"Vzz_1e21_V_per_m2": 8.7, "asymmetry": 0.92, "isotope": "139La", "quadrupole_coupling_size_MHz": 43.3, "highest_NQR_line_MHz": 8.44}, "Cd": {"Vzz_1e21_V_per_m2": 1.26, "asymmetry": 0.0}, "Al": {"Vzz_1e21_V_per_m2": -0.38, "asymmetry": 0.0, "Vzz_axis": "along c (towards a neighbouring S)", "isotope": "27Al", "quadrupole_coupling_size_MHz": 1.35, "highest_NQR_line_MHz": 0.404}, "S1": {"Vzz_1e21_V_per_m2": 4.22, "asymmetry": 0.0, "isotope": "33S", "quadrupole_coupling_size_MHz": 7.08, "highest_NQR_line_MHz": 3.54}, "S2": {"Vzz_1e21_V_per_m2": -3.47, "asymmetry": 0.17, "isotope": "33S", "quadrupole_coupling_size_MHz": 5.82, "highest_NQR_line_MHz": 2.92}, "S3": {"Vzz_1e21_V_per_m2": 3.72, "asymmetry": 0.09, "isotope": "33S", "quadrupole_coupling_size_MHz": 6.25, "highest_NQR_line_MHz": 3.13}}}, "structure": {"cell": {"a": 10.26, "c": 6.2}, "sites": [["La", "6c", 0.1405, 0.3775, 0], ["Cd", "2a", 0, 0, 0.2839], ["Al", "2b", "1/3", "2/3", 0.4206], ["S", "2b", "1/3", "2/3", 0.7811], ["S", "6c", 0.095, 0.2481, 0.5484], ["S", "6c", 0.1037, 0.5825, 0.273]], "relaxed_in": "r²SCAN", "starting_structure": "a calculated one from the Materials Project"}, "ground_state": {"method": "r²SCAN", "program": "dft", "energy_above_hull_meV_per_atom": 10, "magnetic_order": "none"}, "notes_on_the_results": {"notes": ["By Löwdin's projections, Al's p orbital along the axis of Vzz holds 0.57 electrons, and the two across it 0.54 each on average. These counts move charge from anions to cations, so they compare only between sites with like neighbours, and to about 0.03 electron. In our tests an imbalance of under 0.2 electron followed the gradient poorly.", "Where the asymmetry is near 1, Vzz's sign and axis say little."]}, "run_times": {"this_property": ["r²SCAN single point with electric field gradients (24 atoms, 96 k-points): 18 s on 16 vCPUs (Intel Xeon).", "r²SCAN single point (24 atoms, 96 k-points): 20 s on 16 vCPUs (AMD EPYC).", "Together these used 10 vCPU-minutes."]}}